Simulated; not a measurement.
{"material": "P2₁3 PdGa(110) on Pm-3m SrHg(110)", "family": "joints between two conductors", "design": {"substrate": "SrHg", "film": "PdGa", "fit": 1}, "method": "One abrupt interface between two stoichiometric slabs in vacuum, at 0 K, with the film strained to the substrate. Indices are on the axes of each space group's standard setting. Each crystal was relaxed beforehand in r²SCAN+rVV10 in VASP. The learned potential PET-MAD ranked its faces and endings, and with D3 chose the arrangement, and but for magnetic metals and some other magnets set the film's thinning and inner displacements and each slab's far face, which DFT holds as they are. r²SCAN+rVV10 in our DFT code (PAW, 480 eV, dipole correction) relaxed up to 6 Å on each side of the interface, and the same atoms of each slab alone, for up to three pairs of endings. The values are those of the pair with the highest work of separation less the cost of its two cuts, which is the potential's less what the bare slabs gain in DFT.", "check_against_measurements": {"summary": "The works were compared with published values for 30 pairs. The 6 pairs of solid elements, whose values rest on estimated surface energies, were 0.27 J/m² off (root mean square), but the 24 of a metal on a carbide, nitride or boride, mostly measured as liquid drops and then raised by 28% (the median by which the solid metals' calculated surface energies exceed their liquids' measured surface tensions), were 1.3 J/m² too high on average, and their differences hardly beat predicting none (1.15 against 1.26 J/m²). The work functions of 41 faces, nearly all of elements, were 0.31 eV off, and 0.11 eV too low on average. Works between other compounds, and the distance, are unchecked. About a fifth of the library was added after this comparison: most of its magnets, ordered alloys and semimetals, every crystal of over 24 atoms, and those with Pr, Nd or a noble gas.", "properties": {"work of separation": {"bar": "missed, with an error in a change of 1.18 J/m², against a bar of 0.45 and 1.44 for predicting no change", "least_change_taken_as_resolved": "1.45 J/m²"}, "contact potential": {"bar": "missed, with an error in a change of 0.41 eV, against a bar of 0.30 and 0.82 for predicting no change", "least_change_taken_as_resolved": "0.45 eV"}}}, "warnings": ["Nothing tests how far the two crystals would react in time, or whether this interface could be grown. Other faces, endings or oxygen contents can give very different values."], "substrate": {"formula": "SrHg", "space_group": "Pm-3m", "lattice_lengths_A": [3.949, 3.949, 3.949], "face": "(110)", "cells_in_the_ending": 1, "outer_planes_before_relaxing": "SrHg, SrHg at 2.8 Å", "on_the_relaxed_bare_face": "each element's outermost atom lies at a depth of 0.0 Å for Sr and 0.2 Å for Hg", "bare_work_function_eV": 2.95}, "film": {"formula": "PdGa", "space_group": "P2_13", "lattice_lengths_A": [4.889, 4.889, 4.889], "face": "(110)", "cells_in_the_ending": 1, "outer_planes_before_relaxing": "PdGa, Pd₂ at 0.9 Å, PdGa at 1.7 Å, Ga at 2.4 Å", "on_the_relaxed_bare_face": "each element's outermost atom lies at a depth of 0.0 Å for Ga and 0.1 Å for Pd", "note": "The lattice lengths are the unstrained crystal's, and the bare levels the strained film's.", "bare_work_function_eV": 4.57}, "fit": "2 cells of PdGa(110) on 3 of SrHg(110), with [1-10] along [1-11], in 66.1 Å² and 94 atoms; the film is strained by −1.1% and −1.1% in the plane and +1.2% along its normal", "values": {"work_of_separation_J_per_m2": 1.98, "shortest_distance_across_A": 2.7, "contact_potential_eV": 1.62}, "standard_errors": {"work_of_separation_J_per_m2": 0.07, "contact_potential_eV": 0.11}, "definitions": {"work_of_separation_J_per_m2": "The energy to part the interface into two relaxed slabs, with the film still strained.", "shortest_distance_across_A": "The shortest distance between an atom of the substrate and one of the film.", "contact_potential_eV": "The film's work function less the substrate's, on the bare faces that join.", "standard_errors": "Rough allowances for tied endings, a field in a slab, charge in r²SCAN's bands or a semimetal's gap on the k-mesh. They aren't statistical, and leave out the method's own error."}, "search": ["the learned potential PET-MAD, with D3's dispersion, relaxed 48 placings of 3 pairs of endings, and has a work of separation of 2.05 J/m² for this one", "SrHg ends, before relaxing and in one cell of its face, in SrHg, SrHg at 2.8 Å", "PdGa ends, before relaxing and in one cell of its face, in PdGa, Pd₂ at 0.9 Å, PdGa at 1.7 Å, Ga at 2.4 Å", "PdGa is chiral, and the search may have laid it in either hand"], "other_endings": ["in the same DFT with PdGa ending in Ga, PdGa at 0.6 Å, Pd₂ at 1.5 Å, PdGa at 2.4 Å, which ranks 0.01 J/m² behind: contact potential +1.84 eV and work of separation 1.84 J/m², with a bare work function of 4.79 eV for PdGa and Ga–Hg nearest across (its joined cell's furthest atom, of Sr, moved 0.67 Å)", "in the same DFT with PdGa ending in Ga, Ga at 0.4 Å, PdGa at 1.1 Å, Pd₂ at 2.0 Å, which ranks 0.17 J/m² behind: contact potential +1.43 eV and work of separation 1.81 J/m², with a bare work function of 4.38 eV for PdGa and Ga–Hg nearest across (its joined cell's furthest atom, of Ga, moved 0.50 Å)", "another pair of endings ties with the first, in this ranking or in the potential's alone, so its values could have come first"], "bonding": "shortest distance across 2.70 Å (Ga–Hg, the film's atom first); contacts within 1.17 times their covalent radii and 0.7 Å of both atoms' shortest: Ga–Hg 3.0 per nm² at 2.70–2.89 Å, Pd–Hg 6.0 per nm² at 2.71–3.10 Å, Pd–Sr 13.6 per nm² at 2.95–3.57 Å, Ga–Sr 7.6 per nm² at 3.15–3.60 Å", "structure": {"cell_A": [[3.949, 5.584, 0.0], [-7.897, 5.584, 0.0], [0.0, 0.0, 40.32]], "symbols": "Sr Hg Sr Hg Sr Hg Sr Hg Sr Hg Sr Hg Sr Hg Sr Hg Sr Hg Sr Hg Sr Hg Sr Hg Sr Hg Sr Hg Sr Hg Ga Ga Pd Ga Pd Pd Pd Ga Ga Ga Pd Ga Pd Pd Pd Ga Ga Ga Pd Ga Pd Pd Pd Ga Ga Ga Pd Ga Pd Pd Pd Ga Ga Ga Pd Ga Pd Pd Pd Ga Ga Ga Pd Ga Pd Pd Pd Ga Ga Ga Pd Ga Pd Pd Pd Ga Ga Ga Pd Ga Pd Pd Pd Ga", "substrate_atoms": 30, "positions_from_the_learned_potential_A": [[-3.95, 5.58, 7.02], [-1.98, 8.37, 7.19], [-3.95, 8.38, 9.88], [-1.98, 5.59, 9.78], [-3.95, 5.58, 12.63], [-1.97, 8.38, 12.63], [-3.97, 8.43, 15.52], [-2.11, 5.56, 15.54], [-3.87, 5.58, 18.65], [-1.8, 8.21, 18.11], [3.95, 5.58, 7.02], [1.97, 2.79, 7.19], [0.0, 2.79, 9.88], [-5.92, 5.59, 9.78], [0.0, 0.0, 12.63], [1.97, 2.79, 12.63], [0.04, 2.86, 15.32], [-5.79, 5.59, 15.42], [0.1, 0.26, 18.07], [-5.56, 8.59, 18.64], [-0.0, 5.58, 7.02], [-1.98, 2.79, 7.19], [0.0, 8.38, 9.88], [1.97, 5.59, 9.78], [-0.0, 5.58, 12.63], [-1.97, 2.79, 12.63], [-0.08, 8.34, 15.33], [1.95, 5.7, 15.47], [-0.06, 5.3, 18.32], [-2.08, 2.65, 17.84], [-0.32, 3.41, 33.3], [-0.79, 5.96, 33.05], [1.52, 4.96, 32.35], [-4.02, 3.07, 32.37], [-1.76, 2.17, 31.7], [-2.67, 4.98, 31.4], [-0.29, 6.58, 30.58], [-0.31, 4.04, 30.6], [2.04, 5.79, 29.98], [-2.88, 3.02, 29.57], [-0.48, 2.15, 28.88], [-2.03, 5.78, 28.9], [0.27, 4.92, 28.15], [-0.71, 7.73, 27.9], [-2.29, 3.78, 27.15], [1.68, 6.83, 27.14], [0.06, 2.99, 26.49], [-0.91, 5.79, 26.05], [1.49, 4.94, 25.41], [-4.01, 2.99, 25.43], [-1.7, 2.14, 24.73], [-2.68, 4.95, 24.38], [-0.34, 6.6, 23.67], [-0.32, 4.04, 23.68], [2.04, 5.77, 23.04], [-2.91, 3.0, 22.62], [-0.46, 2.14, 22.03], [-2.03, 5.85, 21.71], [0.3, 4.95, 21.3], [-0.65, 7.75, 20.82], [-2.12, 3.76, 20.33], [1.75, 6.85, 20.36], [-4.27, 6.2, 33.3], [-4.74, 8.75, 33.05], [-2.43, 7.75, 32.35], [-0.07, 0.28, 32.37], [-5.71, 4.96, 31.7], [1.28, 2.19, 31.4], [-4.24, 9.37, 30.58], [-4.26, 6.83, 30.6], [-1.91, 8.59, 29.98], [-6.83, 5.81, 29.57], [-4.43, 4.94, 28.88], [1.92, 2.99, 28.9], [-3.68, 7.72, 28.15], [3.24, 4.94, 27.9], [-6.24, 6.58, 27.15], [-2.27, 9.62, 27.14], [-3.89, 5.78, 26.49], [-4.86, 8.58, 26.05], [-2.46, 7.73, 25.4], [-0.05, 0.19, 25.44], [-5.63, 4.91, 24.72], [1.28, 2.15, 24.4], [-4.26, 9.35, 23.7], [-4.24, 6.81, 23.6], [-1.92, 8.53, 22.96], [-6.87, 5.76, 22.69], [-4.39, 4.93, 21.94], [1.89, 3.03, 21.86], [-3.71, 7.73, 21.18], [3.25, 4.93, 20.93], [-6.21, 6.55, 20.43], [-2.31, 9.63, 20.35]], "relaxed_positions_A": [[-3.95, 5.58, 7.02], [-1.98, 8.37, 7.19], [-3.95, 8.38, 9.88], [-1.98, 5.59, 9.78], [-3.95, 5.58, 12.63], [-1.97, 8.38, 12.63], [-4.0, 8.35, 15.5], [-2.06, 5.55, 15.46], [-3.87, 5.58, 18.61], [-1.8, 8.26, 18.07], [3.95, 5.58, 7.02], [1.97, 2.79, 7.19], [0.0, 2.79, 9.88], [-5.92, 5.59, 9.78], [0.0, 0.0, 12.63], [1.97, 2.79, 12.63], [0.01, 2.85, 15.31], [-5.9, 5.52, 15.29], [0.09, 0.23, 18.03], [-5.59, 8.59, 18.67], [-0.0, 5.58, 7.02], [-1.98, 2.79, 7.19], [0.0, 8.38, 9.88], [1.97, 5.59, 9.78], [0.0, 5.58, 12.63], [-1.97, 2.79, 12.63], [-0.07, 8.36, 15.32], [1.96, 5.66, 15.37], [-0.06, 5.34, 18.26], [-2.08, 2.66, 17.85], [-0.27, 3.41, 33.32], [-0.74, 5.96, 33.06], [1.57, 4.96, 32.37], [-3.97, 3.08, 32.39], [-1.71, 2.17, 31.72], [-2.62, 4.98, 31.41], [-0.24, 6.58, 30.59], [-0.26, 4.04, 30.61], [2.09, 5.8, 30.0], [-2.83, 3.02, 29.59], [-0.43, 2.15, 28.9], [-1.98, 5.78, 28.92], [0.32, 4.93, 28.16], [-0.66, 7.73, 27.92], [-2.24, 3.79, 27.17], [1.73, 6.83, 27.16], [0.11, 2.99, 26.51], [-0.86, 5.79, 26.07], [1.55, 4.94, 25.41], [-3.97, 2.99, 25.44], [-1.68, 2.15, 24.71], [-2.66, 4.96, 24.4], [-0.31, 6.56, 23.65], [-0.3, 4.05, 23.69], [2.06, 5.76, 23.04], [-2.91, 3.01, 22.64], [-0.45, 2.15, 22.03], [-2.01, 5.84, 21.68], [0.31, 4.92, 21.26], [-0.64, 7.75, 20.83], [-2.16, 3.74, 20.33], [1.75, 6.83, 20.36], [-4.22, 6.21, 33.32], [-4.69, 8.76, 33.06], [-2.38, 7.75, 32.37], [-0.02, 0.28, 32.39], [-5.66, 4.96, 31.72], [1.33, 2.19, 31.41], [-4.19, 9.37, 30.59], [-4.21, 6.83, 30.61], [-1.86, 8.59, 30.0], [-6.78, 5.81, 29.59], [-4.38, 4.95, 28.9], [1.97, 2.99, 28.92], [-3.63, 7.72, 28.16], [3.29, 4.94, 27.92], [-6.19, 6.58, 27.17], [-2.22, 9.63, 27.16], [-3.84, 5.78, 26.51], [-4.81, 8.58, 26.07], [-2.4, 7.73, 25.4], [-0.02, 0.2, 25.46], [-5.61, 4.93, 24.7], [1.3, 2.16, 24.41], [-4.23, 9.34, 23.69], [-4.22, 6.82, 23.62], [-1.89, 8.53, 22.97], [-6.88, 5.76, 22.7], [-4.39, 4.93, 21.96], [1.92, 3.02, 21.88], [-3.7, 7.71, 21.16], [3.25, 4.91, 20.93], [-6.25, 6.56, 20.43], [-2.29, 9.62, 20.35]], "largest_force_eV_per_A": 0.011}, "run_times": ["structure search with the learned potential PET-MAD and D3 (94 atoms): 142 s on 16 vCPUs (Intel Xeon).", "r²SCAN+rVV10 relaxation of a slab in our DFT code, 7 runs (30 to 94 atoms): 34 to 260 s each on 16 vCPUs (AMD EPYC, Intel Xeon).", "r²SCAN+rVV10 single point of a slab in our DFT code, 7 runs (30 to 94 atoms): 46 to 887 s each on 16 vCPUs (AMD EPYC, Intel Xeon)."]}